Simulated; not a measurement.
{"formula": "Cs2Sn3Br8", "space_group": "C2/m", "property": "Bader charges", "method": {"name": "r²SCAN+rVV10, with Bader's analysis of the density", "program": "our DFT code", "known_error": "In our tests on over 100 crystals, our DFT code's and VASP's mean charges of an element differed by 0.01 e in the median, and by about 0.3 e at most, in perchlorates, where our DFT code's match a calculation with all the electrons."}, "notes": ["Sites are numbered by element in the order of the structure's list, and are given only where an element's atoms differ by 0.05 e or more.", "A Bader charge is not an oxidation state: in a salt it's usually smaller, and in an alloy it also counts how the atoms share the space.", "Our own script averages the atoms' charges, and gives any maximum of the density on a bond between two like atoms of a non-metal or metalloid to those atoms.", "The values leave out spin–orbit coupling.", "The remaining notes are on the crystal's structure and ground state.", "The gap of a halide in r²SCAN+rVV10 is typically 25 to 35% too narrow, by our tests."], "caution": "The crystal's structure or ground state is in some doubt; see the notes after the results.", "values": {"mean_charges_e": {"Cs": 0.86, "Sn": 1.18, "Br": -0.66}, "charges_of_unlike_sites_e": {"Br1": -0.69, "Br2": -0.6, "Br3": -0.67}, "mean_basin_volumes_Å3": {"Cs": 40.2, "Sn": 23.9, "Br": 41.2}}, "structure": {"cell": {"a": 16.912, "b": 7.938, "c": 8.03, "beta": 107.77}, "sites": [["Cs", "4i", 0.2626, 0, 0.7998], ["Sn", "2a", 0, 0, 0], ["Sn", "4h", 0, 0.2345, 0.5], ["Br", "4i", 0.1268, 0, 0.3554], ["Br", "4i", 0.3976, 0, 0.5426], ["Br", "8j", 0.0975, 0.2528, 0.8713]], "relaxed_in": "r²SCAN+rVV10", "starting_structure": "a calculated one from the Alexandria database"}, "ground_state": {"method": "r²SCAN+rVV10", "program": "our DFT code", "energy_above_hull_meV_per_atom": 69, "magnetic_order": "none"}, "notes_on_the_results": {"notes": ["The basins leave out 6% of the cell, where the density is under 0.001 electrons per bohr³.", "The remaining notes are on the crystal's structure and ground state.", "The crystal's relaxation moved far from the starting structure."]}, "run_times": {"this_property": ["Our DFT code, r²SCAN+rVV10 single point with Bader charges (13 atoms, 100 k-points): 15 s on 16 vCPUs (Intel Xeon)."]}}